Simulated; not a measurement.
{"material": "amorphous Sb₂₄Ge₂₃In₁₅Te₃₈", "nominal_atomic_percent": {"Ge": 23.0, "In": 15.0, "Sb": 24.0, "Te": 38.0}, "how_its_cells_were_made": "A learned potential (a NEP) cooled 6 melts of about 100 atoms (starting temperature 1200 K) at 0.7 K/ps, under 0.3 GPa, and another, PET-MAD, annealed them. VASP, in r²SCAN+rVV10 without spin, then relaxed each glass's atoms and volume at 0 K. The melts were cooled under a load, which was chosen to bring six trial glasses near their measured densities. So fast a quench leaves more disorder than a real glass has, and the composition may really crystallise or unmix.", "cells": 6, "density": {"method": "The volume that VASP's r²SCAN+rVV10 gave after the learned potential's quench.", "known_error": "It was about 4% under the measured density in 32 chalcogenide glasses and films.", "g_per_cm3": 5.87}, "thermal_conductivity": {"method": "Calculated by the harmonic theory of Allen and Feldman, in r²SCAN+rVV10 without spin, by our plane-wave PAW DFT code. That relaxed each cell's atoms again at its volume, to 0.003 eV/Å, and found its force constants by perturbation theory, at 300 eV and Γ. They were interpolated to 4×4×4 wavevectors. The long-ranged forces of the Born charges are left out in every cell, and the levels there are smeared by 0.05 eV. A mode's diffusivity sums its couplings to the others by the heat flux, and we gave that sum's delta function a Gaussian's standard deviation of 0.29 to 0.32 meV, which is four spacings of the lower half of the modes. The modes have Bose–Einstein statistics, and the structure is frozen at every temperature. Anharmonicity, the long free paths of sound waves, any electrons' heat and a film's interfaces are left out.", "known_error": "It usually reads low, and it failed its check on changes. For about 35 chalcogenide glasses and films at room temperature, it gave a median of about 0.75 of the measured value, and 0.6 to 1.15 for eight in ten. Most bulk selenides read about 0.7, as did Ge₂Sb₂Te₅, the best-measured film, while one laboratory's films and two Te-rich glasses mostly read high. It followed the changes among bulk Ge–Ga–Se glasses, but among like tellurides it did worse than assuming none. Other temperatures are unchecked, and many such glasses soften or crystallise below 600 K.", "numerical_tests": "In tests on about ten chalcogenide cells, another k-point moved the value at 300 K by up to 4%, and the recommended 500 eV by about 1% at most. Leaving out the Born charges' forces lowered it by 2 to 6%. VASP's force constants, with our own sum, gave 7% more in one cell. Twice the atoms moved GeSe₂'s by −1 ± 3%.", "at_300_k_w_per_m_k": 0.163, "its_standard_error_over_the_cells": 0.004, "by_cell_at_300_k_w_per_m_k": {"1": 0.158, "2": 0.148, "3": 0.164, "4": 0.172, "5": 0.17, "6": 0.166}, "thermal_diffusivity_at_300_k_mm2_per_s": 0.128, "by_temperature_w_per_m_k": {"100 K": 0.153, "150 K": 0.159, "200 K": 0.161, "250 K": 0.162, "300 K": 0.163, "400 K": 0.164, "500 K": 0.164, "600 K": 0.164}, "notes_on_the_results": {"cautions": ["Cell 5: Its response to a field was very uneven, or off by over 10% by the program's estimate, so it was run again without the field."]}}, "minimum_thermal_conductivity": {"method": "Cahill and Pohl's formula, for comparison, with the speeds of sound from Voigt's averages of VASP's r²SCAN+rVV10 elastic constants. For those a learned potential proposed how the ions follow a strain.", "known_error": "It reads high. For about 35 chalcogenides, the value at 300 K was a median 1.3 times the measured one, and 1.1 to 2.1 for eight in ten. Such cells' Young's moduli average about 14% under the measured ones, so the speeds are probably a little low.", "longitudinal_and_transverse_speeds_km_per_s": [2.7, 1.47], "at_300_k_w_per_m_k": 0.31, "at_high_temperature_w_per_m_k": 0.31}, "thermodynamics": {"method": "Our harmonic sums over the same r²SCAN+rVV10 modes of our DFT code, at constant volume.", "known_error": "They weren't checked against measurements. They leave out anharmonicity, expansion, the glass transition and the configurational entropy.", "heat_capacity_j_per_g_k": {"100 K": 0.18, "150 K": 0.201, "200 K": 0.21, "250 K": 0.215, "300 K": 0.217, "400 K": 0.22, "500 K": 0.221, "600 K": 0.222}, "vibrational_entropy_at_300_k_j_per_k_and_mole_of_atoms": 47.0, "zero_point_energy_mev_per_atom": 19.6}, "vibrations": {"method": "Our sums over the same harmonic r²SCAN+rVV10 modes and Allen–Feldman diffusivities of our DFT code, with the cells pooled. A participation ratio is 1 where all atoms share a mode's energy equally.", "known_error": "They weren't checked against measurements. In four cells of various glasses, VASP's wavenumbers agreed within about 5 cm⁻¹ (root mean square). So small a cell describes the lowest band poorly, and overstates a localised mode's participation ratio.", "columns": ["per cent of the modes", "their mean diffusivity in mm²/s", "per cent of the conductivity at 300 K", "their mean participation ratio at Γ"], "by_wavenumber_per_cm": {"0 to 20": [2.1, 0.59, 10.1, 0.3], "20 to 40": [11.0, 0.296, 26.2, 0.46], "40 to 60": [15.9, 0.214, 27.2, 0.5], "60 to 80": [14.3, 0.155, 17.7, 0.47], "80 to 100": [9.5, 0.097, 7.3, 0.33], "100 to 120": [7.9, 0.063, 3.9, 0.26], "120 to 140": [8.8, 0.047, 3.2, 0.24], "140 to 160": [9.8, 0.035, 2.6, 0.2], "160 to 180": [7.5, 0.021, 1.2, 0.14], "180 to 200": [5.0, 0.009, 0.3, 0.06], "200 to 220": [4.1, 0.007, 0.2, 0.05], "220 to 240": [2.2, 0.003, 0.0, 0.03], "240 to 260": [1.3, 0.002, 0.0, 0.04], "260 to 280": [0.6, 0.001, 0.0, 0.04], "280 to 300": [0.1, 0.0, 0.0, 0.03]}}, "run_times": ["r²SCAN+rVV10 relaxation, perturbation theory and Allen–Feldman sums in our DFT code, 6 runs (97 to 103 atoms): 926 to 3,001 s each on 16 vCPUs (AMD EPYC).", "r²SCAN+rVV10 relaxation, perturbation theory with a field and Allen–Feldman sums in our DFT code (97 atoms): 1,277 s on 16 vCPUs (AMD EPYC)."]}